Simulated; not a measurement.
{"formula": "Mg2SiS4", "space_group": "Pnma", "property": "Seebeck coefficient against doping and temperature", "of": {"carriers": "holes"}, "method": {"name": "Boltzmann equation at a constant relaxation time, on HSE06's bands with spin–orbit coupling, as our own script fitted them to its levels and r²SCAN's", "program": "The DFT code and BoltzTraP2 26.3.1", "known_error": "In our only tests with gaps over 1 eV in r²SCAN, on three oxides and TiCoSb, whose gaps reach 2.2 eV, it fell short of all 14 measured coefficients, typically by a third. Our checks add no k-points between the lines that a note describes, so a value can occasionally be off by several times what they show, above all where many bands cross near an edge, as in a supercell."}, "notes": ["Each mass is that of one parabolic band with as many holes and the same conductivity or Seebeck coefficient.", "The values without an axis are for grains of all orientations side by side.", "While one sign of carrier conducts, the coefficient depends on how the relaxation time changes with energy, and not on its length. The second set of values has scattering in proportion to the density of states, which in doped crystals missed measurements by more, nearly always falling short, and sometimes had the wrong sign.", "Doping only moves the Fermi level in the static crystal's bands, which is crude at 10²¹ per cm³. Phonon drag and polarons are left out, and whether the crystal can be so doped or so heated isn't calculated.", "The remaining notes are on the crystal's structure and ground state.", "The gap in r²SCAN is typically 20 to 30% too narrow, by our tests."], "caution": "Some of these results are doubtful; see the notes after them.", "values": {"net_doping_per_cm3": [1e+18, 1e+19, 1e+20, 1e+21], "seebeck_coefficient_microvolt_per_K": {"300 K": [495, 300, 126, 55], "600 K": [612, 415, 230, 113], "900 K": [706, 509, 317, 162]}, "seebeck_coefficient_with_scattering_by_density_of_states_microvolt_per_K": {"300 K": [443, 248, 76, -56], "600 K": [533, 336, 146, -13], "900 K": [606, 408, 213, 37]}, "seebeck_coefficient_by_axis_microvolt_per_K": {"a": {"300 K": [494, 298, 124, 38], "600 K": [603, 406, 220, null], "900 K": [695, 497, 305, 152]}, "b": {"300 K": [496, 301, 128, 71], "600 K": [621, 424, 241, 126], "900 K": [717, 519, 327, 168]}, "c": {"300 K": [496, 301, 126, 45], "600 K": [607, 410, 224, 102], "900 K": [702, 505, 313, 162]}}, "conductivity_over_relaxation_time_1e18_per_ohm_m_s": {"300 K": [0.027, 0.27, 2.5, 12], "600 K": [0.019, 0.19, 1.8, 10], "900 K": [0.012, 0.12, 1.1, 8.2]}, "conductivity_over_relaxation_time_by_axis_1e18_per_ohm_m_s": {"a": {"300 K": [0.031, 0.31, 2.8, 12], "600 K": [0.022, 0.22, 1.9, 10], "900 K": [0.013, 0.13, 1.2, 8.2]}, "b": {"300 K": [0.035, 0.35, 3.2, 18], "600 K": [0.026, 0.26, 2.4, 15], "900 K": [0.017, 0.17, 1.6, 12]}, "c": {"300 K": [0.015, 0.15, 1.3, 6.3], "600 K": [0.01, 0.1, 0.94, 5.2], "900 K": [0.0063, 0.063, 0.59, 4.1]}}, "fermi_level_below_the_valence_band_top_eV": {"300 K": [-0.08, -0.02, 0.06, 0.22], "600 K": [-0.24, -0.12, 0.01, 0.18], "900 K": [-0.44, -0.26, -0.08, 0.12]}, "conductivity_mass_in_electron_masses": {"300 K": [1.0, 1.1, 1.1, 2.3], "600 K": [1.5, 1.5, 1.6, 2.7], "900 K": [2.3, 2.3, 2.5, 3.4]}, "seebeck_mass_in_electron_masses": {"300 K": [1.0, 1.0, 1.0, 1.9], "600 K": [1.3, 1.3, 1.3, 2.1], "900 K": [1.7, 1.7, 1.8, 2.3]}, "highest_power_factor_over_relaxation_time_1e10_W_per_m_K2_s": {"300 K": 4.0, "600 K": 13, "900 K": 22}, "doping_at_that_power_factor_per_cm3": {"300 K": 7e+19, "600 K": 1e+21, "900 K": 1e+21}, "seebeck_coefficient_at_that_power_factor_microvolt_per_K": {"300 K": 146, "600 K": 113, "900 K": 162}, "gap_of_these_bands_eV": 4.03}, "structure": {"cell": {"a": 12.722, "b": 7.434, "c": 5.926}, "sites": [["Mg", "4a", 0, 0, 0], ["Mg", "4c", 0.2312, 0.25, 0.4927], ["Si", "4c", 0.4105, 0.25, 0.9059], ["S", "4c", 0.065, 0.25, 0.739], ["S", "4c", 0.4078, 0.25, 0.2611], ["S", "8d", 0.1661, 0.5242, 0.2533]], "relaxed_in": "r²SCAN", "starting_structure": "a calculated one from the Materials Project"}, "ground_state": {"method": "r²SCAN", "program": "dft", "energy_above_hull_meV_per_atom": 0, "magnetic_order": "none"}, "notes_on_the_results": {"notes": ["The bands are r²SCAN's, corrected by a fit to HSE06's own levels at 35 k-points. Near the edges the fit misses a point that is left out of it by about 6 meV, on average.", "The bands have a gap of 4.03 eV, against a gap of 3.46 eV in r²SCAN with spin–orbit coupling.", "The sums count the calculated bands' states within 1.2 eV of the band edges, with BoltzTraP2's limit on the Fermi function's argument (fd._FD_XMAX) set to 60. For the second set, our script finds the mean squared velocity at each energy in bins of 0.005 meV, on up to eight randomly shifted k-meshes.", "BoltzTraP2 interpolated the bands from 231 k-points that symmetry leaves distinct, and misses further points near the edges by about 2 meV. The crystal's lattice planes lie up to 12.7 Å apart, so each k-point near a band edge was put on a line of 12 across the zone, at right angles to those planes. As a check, the sums were repeated with lines of half as many, and with a Fourier series that is smoother from one line to the next, each time with other random shifts. That changes the given tables of Seebeck coefficients and conductivities by 5% or less, with a coefficient's size taken as at least 86 μV/K and at most 500. Any that it changes by over 5%, or doesn't give, is null, as is an axis's coefficient wherever its conductivity is. So is any mass or power factor that rests on one, or itself changes by over 10%, or whose best doping isn't settled.", "The highest power factor is sought among the dopings of 10¹⁷ to 10²¹ per cm³ that give the coefficient the carriers' own sign, and leave the Fermi level within 0.5 eV of the gap. At 600 and 900 K it is still rising at one of those limits."]}, "run_times": {"this_property": ["r²SCAN+SOC single point with band energies, 4 runs (28 atoms, 16 k-points): from 14 s (bands at 5 k-points) to 67 s (bands at 66 k-points) on 16 vCPUs (AMD EPYC), summing to 2.5 min.", "Gaussian-process model of a hybrid's correction to the bands, 3 runs: 2 s each on 4 vCPUs (AMD EPYC), summing to 6 s.", "HSE06+SOC single point with band energies, 4 runs (28 atoms, 8 k-points, light settings): from 82 s (bands at 6 k-points) to 1.9 min (bands at 9 k-points) on 32 vCPUs (AMD EPYC), summing to 6.7 min.", "r²SCAN+SOC single point with band energies, 2 runs (28 atoms, 16 k-points): 2.5 min (bands at 71 k-points) and 4.4 min (bands at 72 k-points) on 16 vCPUs (Intel Xeon).", "BoltzTraP2, band interpolation and Boltzmann transport, 3 runs (28 atoms, 22 bands): from 21 s (231 irreducible k-points) to 25 s (168 irreducible k-points) on 4 vCPUs (AMD EPYC), summing to 70 s.", "Together these used 6.2 vCPU-hours."]}}